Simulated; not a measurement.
{"formula": "Y6PtO12", "space_group": "R-3", "property": "electronic permittivity and Born charges", "method": {"name": "HSE06 perturbation theory, with the ions held, on the structure from r²SCAN, in its magnetic order and averaged over that order's domains", "program": "dft", "known_error": "In our tests of HSE06 on 15 magnetic insulators, beside four in which it gave no value or didn't finish, the electronic permittivity was typically 6% from the measured one, and no crystal's mean error was much over 10%, except in two compounds of Eu, whose values were 20 and 51% too high, but no tested crystal had a moment on a 4d or 5d metal."}, "notes": ["HSE06, or a U, can also open a gap in a crystal that is really a metal, and an insulator's response then doesn't apply to it.", "The indices and the reflectance, at normal incidence, hold well below the gap and above the vibrations, and the polarisability is by Clausius and Mossotti's relation. A single permittivity is a mean over directions, and the single index and the reflectance follow from the mean electronic permittivity. The principal indices are listed lowest first, and the birefringence is their spread.", "Tensors have x along a and y in the plane of a and b, and a Born tensor is that of the atom at its site's listed position, with a row for each direction of the field. An element's sites are numbered in the structure's order.", "The structure's stability wasn't tested in HSE06.", "The remaining notes are on the crystal's structure and ground state.", "The ground state's two gaps alone don't show whether spin–orbit coupling has inverted the bands.", "Without a U, r²SCAN can turn an insulating oxide or halide with moments into a metal.", "The magnetic orders were compared without spin–orbit coupling, which is strong on Pt, and can change which is lowest.", "r²SCAN can give a metal moments that are too large, or that the real one lacks, and can choose the wrong order."], "caution": "Some of these results are doubtful; see the notes after them.", "structure": {"cell": {"a": 9.763, "c": 9.33}, "sites": [["Y", "18f", 0.0432, 0.2549, 0.6449], ["Pt", "3a", 0, 0, 0], ["O", "18f", 0.033, 0.2241, 0.4012], ["O", "18f", 0.0429, 0.1896, 0.8896]], "relaxed_in": "r²SCAN", "starting_structure": "a calculated one from the Alexandria database"}, "values": {"electronic_permittivity": 6.18, "refractive_index": 2.49, "principal_refractive_indices": [2.416, 2.519, 2.519], "birefringence": 0.103, "reflectance_below_the_gap": 0.182, "electronic_polarisability_Å3_per_formula_unit": 38.8, "electronic_permittivity_tensor": [[6.35, 0, 0], [0, 6.35, 0], [0, 0, 5.84]], "born_charges_e": [{"site": "Y", "mean": 4.12, "tensor": [[3.95, 0.47, -0.29], [0.43, 4.46, -0.76], [-0.41, 0.19, 3.94]]}, {"site": "Pt", "mean": 7.45, "tensor": [[8.01, -0.24, 0], [0.24, 8.01, 0], [0, 0, 6.32]]}, {"site": "O1", "mean": -2.78, "tensor": [[-3.07, -0.18, -0.23], [-0.07, -2.67, -0.09], [0.02, -0.3, -2.59]]}, {"site": "O2", "mean": -2.58, "tensor": [[-1.88, 0.74, -0.2], [0.58, -3.46, 0.97], [-0.41, 1.5, -2.41]]}]}, "ground_state": {"method": "r²SCAN", "program": "dft", "energy_above_hull_meV_per_atom": 49, "magnetic_order": "ferromagnetic", "kind_of_order_is_decided_in_this_method": false}, "notes_on_the_results": {"notes": ["The crystal has no gap in r²SCAN, and a separate run found one of 0.79 eV in HSE06. That gap is without spin–orbit coupling, which could narrow or close it.", "Where the gap without exact exchange is narrow or closed, as it is here, HSE06's electronic permittivity can be far off.", "Spin–orbit coupling may invert the bands, and these values, which leave it out, could then be far off.", "The remaining notes are on the crystal's structure and ground state.", "The magnetic order is undecided, since the lowest states are too close to rank with confidence.", "A distortion to a lower symmetry strains the crystal by up to 0.4% and shifts atoms by up to 0.03 Å, which is averaged out in the structure that is given.", "By the formula's charges, its Pt has four 5d electrons, and in an octahedron spin–orbit coupling usually leaves such an ion with no moment (J = 0). So the real crystal may well have no moments on Pt, and no order of them. In our tests K₂OsBr₆ and Ba₂YIrO₆ kept their moments even with the coupling, though both are really non-magnetic (Warzanowski et al., doi:10.1103/PhysRevB.108.125120, 2023; and Hammerath et al., arXiv:1707.06027, 2017).", "Spin–orbit coupling takes the ground state's largest spin moment from 0.61 to 0.38 μB."]}, "run_times": {"this_property": ["HSE06 single point (19 atoms, 36 k-points, spin-polarised): 67 s on 16 vCPUs (AMD EPYC).", "HSE06 DFPT permittivity and Born charges with their ground state (19 atoms, 36 k-points, further k-points of its own for the field's response, spin-polarised): 31 min on 32 vCPUs (Intel Xeon).", "Together these used 17 vCPU-hours."]}}